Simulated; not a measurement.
{"formula": "InAl2N3", "space_group": "Cmc2_1", "property": "spontaneous polarisation and its reversal", "method": {"name": "r²SCAN, by the Berry phase along a path from a relaxed non-polar structure, at 0 K", "program": "The DFT code, with our own scripts for that structure, the path, the branch and the barrier", "known_error": "In our tests on 22 ferroelectric phases, the polarisation at 0 K was typically 28% from the one measured at finite temperature and usually too high, by half or more in all five with barriers under 5 meV per atom. At worst it was 6.6 times the measured one in SrBi₂Ta₂O₉ and 3.5 times in Sn₂P₂S₆, or 1.9 and 2.3 times other published values, which we took up only after seeing those misses. No measurement tests the barrier or the field."}, "notes": ["The polarisation is the change from the reference, a non-polar structure halfway to the reversed crystal, on the one branch that the Berry phase follows over 7 points of a path from there to the crystal, which are interpolated and not relaxed. It is the charge that this route carries, and one that moves other atoms, or turns whole molecules, can give another size or the opposite sign.", "The reference was relaxed with its symmetry held, and is given with its own axes, origin and order of sites.", "The shifts of the crystal's sites run from the reference to the crystal, and are measured from the mean of the N atoms.", "The reference is the top of the path. Another route could be easier.", "The ideal field comes from the path's steepest slope of the energy against the polarisation, with the whole crystal turning over at once. Real crystals switch at far lower fields, by moving the walls between domains, if they don't break down first.", "The remaining notes are on the crystal's structure and ground state.", "The gap in r²SCAN is typically 20 to 30% too narrow, by our tests."], "values": {"spontaneous_polarisation_μC_per_cm2": 122, "switching_barrier_upper_bound_meV_per_atom": 194, "polar_well_depth_upper_bound_meV_per_atom": 194, "ideal_switching_field_upper_bound_MV_per_cm": 38.6, "its_components_along_the_axes_μC_per_cm2": {"c": -122}, "quanta_between_branches_μC_per_cm2": {"c": 58.5}, "shifts_along_the_polarisation_Å": {"In": 0.59, "Al": 0.62, "N1": 0.17, "N2": -0.09}, "reference_band_gap_eV": 1.8, "reference_energy_above_the_crystal_meV_per_atom": 194, "reference_structure": {"space_group": "Cmcm", "cell": {"a": 10.217, "b": 5.936, "c": 4.53}, "sites": [["In", "4c", 0, 0.1736, 0.25], ["Al", "8g", 0.1715, 0.6605, 0.25], ["N", "4c", 0, 0.7975, 0.25], ["N", "8g", 0.1828, 0.348, 0.25]]}}, "structure": {"cell": {"a": 9.76, "b": 5.612, "c": 5.199}, "sites": [["In", "4a", 0, 0.178, 0], ["Al", "8b", 0.1717, 0.3368, 0.4945], ["N", "4a", 0, 0.2014, 0.5799], ["N", "8b", 0.185, 0.3514, 0.13]], "relaxed_in": "r²SCAN", "starting_structure": "a calculated one from the Materials Project"}, "ground_state": {"method": "r²SCAN", "program": "dft", "energy_above_hull_meV_per_atom": 7, "magnetic_order": "none"}, "notes_on_the_results": {"notes": ["The path has a gap at every point that was calculated."]}, "run_times": {"this_property": ["r²SCAN relaxation, 2 runs (12 atoms, 72 k-points): 4 s (2 steps) and 17 s (10 steps) on 4 vCPUs (AMD EPYC).", "r²SCAN single point (12 atoms, 256 k-points): 5 s on 4 vCPUs (AMD EPYC).", "r²SCAN single point with band energies, 2 runs (12 atoms, 72 k-points): 2 s (bands at 4 k-points) and 5 s (bands at 84 k-points) on 4 vCPUs (AMD EPYC).", "r²SCAN single point with Berry-phase polarisation, 7 runs (12 atoms, 288 k-points): 14 to 18 s each on 4 vCPUs (AMD EPYC), summing to 2.0 min.", "Together these used 10 vCPU-minutes."]}}